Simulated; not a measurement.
{"formula": "AuSnSe4", "space_group": "C2/m", "property": "plasma frequency and Fermi velocity", "method": {"name": "r²SCAN+rVV10", "program": "The DFT code and BoltzTraP2 26.3.1", "known_error": "In our tests on 28 metals, its plasma frequencies missed the measured ones by 13% in the median and were mostly too high, most of all in the magnets Fe and FeSn, at 1.7 and 2.6 times the measured."}, "notes": ["BoltzTraP2 interpolated the bands from 1180 irreducible k-points. The sums over the Fermi surface are at 300 K, without spin–orbit coupling. The plasma frequency is Drude's, unscreened. All electrons are taken to have one mean free path λ, which isn't calculated. Correlations that make electrons heavier are left out."], "structure": {"cell": {"a": 12.374, "b": 3.889, "c": 6.67, "beta": 121.13}, "sites": [["Au", "2a", 0, 0, 0], ["Sn", "2d", 0, 0.5, 0.5], ["Se", "4i", 0.1313, 0, 0.4369], ["Se", "4i", 0.3469, 0, 0.0217]], "relaxed_in": "r²SCAN+rVV10", "starting_structure": "a calculated one from the Alexandria database"}, "values": {"plasma_frequency_eV": 5.16, "rms_fermi_velocity_1e5_m_per_s": 9.33, "resistivity_times_mean_free_path_1e-16_ohm_m2": 17.7, "lowest_plasma_frequency_eV": 1.7, "highest_plasma_frequency_eV": 6.44, "resistivity_times_mean_free_path_along_best_axis_1e-16_ohm_m2": 11.5, "resistivity_times_mean_free_path_along_worst_axis_1e-16_ohm_m2": 135}, "ground_state": {"method": "r²SCAN+rVV10", "program": "dft", "energy_above_hull_meV_per_atom": 69, "magnetic_order": "none"}, "notes_on_the_results": {"notes": ["The plasma frequency is 6.44 eV along a, 5.97 along b and 1.70 normal to the ab plane, with a root mean square of 5.16. On their own k-mesh, these sums have 0.27 states per eV and atom at the Fermi level.", "The resistivity times λ is 11.5 × 10⁻¹⁶ Ω m² along a, 13.3 along b and 135 normal to the ab plane, with a harmonic mean of 17.7."]}, "run_times": {"this_property": ["r²SCAN+rVV10 single point with band energies, 5 runs (6 atoms, 320 k-points): from 8 s (bands at 152 k-points) to 20 s (bands at 1,180 k-points) on 16 vCPUs (AMD EPYC), summing to 67 s.", "BoltzTraP2, band interpolation and Boltzmann transport, 3 runs (6 atoms, 3 bands): from 5 s (152 irreducible k-points) to 8 s (1,180 irreducible k-points) on 4 vCPUs (AMD EPYC), summing to 19 s.", "Together these used 19 vCPU-minutes."]}}